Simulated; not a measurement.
{"material": "amorphous Si₇₃Mg₂₇ oxynitride with 69% N", "nominal_atomic_percent": {"Mg": 11.81, "N": 38.82, "O": 17.44, "Si": 31.93}, "how_its_cells_were_made": "The learned potential PET-MAD-S 1.6 cooled 6 melts of about 101 atoms (starting temperature 3800 to 4300 K) at 84 to 95 K/ps, with its pressure corrected to DFT's, to 45% of their starting temperature, and then to 300 K in a few ps. VASP, in r²SCAN+rVV10 without spin, then relaxed each glass's atoms and volume at 0 K. Springs kept the hot anions from pairing. So fast a quench leaves more disorder than a real glass has, and the composition may really crystallise or unmix.", "cell": "Number 1 of 6. One cell's values scatter about the glass's.", "atoms_in_the_cell": {"Mg": 12, "N": 40, "O": 18, "Si": 33}, "structure": {"method": "A learned potential's quench, last relaxed in r²SCAN+rVV10 by our DFT code.", "cubic_cell_side_angstrom": 10.614, "positions_angstrom": {"Mg": [[6.57, 2.88, 10.34], [2.68, 0.23, 10.38], [0.69, 1.23, 3.35], [8.33, 1.37, 4.74], [3.31, 5.34, 9.24], [8.38, 4.89, 3.23], [5.65, 1.87, 6.05], [3.57, 2.58, 1.35], [0.26, 5.52, 10.47], [1.23, 9.82, 8.19], [9.51, 1.16, 9.73], [6.56, 7.13, 6.16]], "N": [[10.54, 8.48, 5.07], [2.21, 2.85, 3.06], [5.65, 2.87, 1.61], [1.89, 3.86, 5.56], [4.38, 0.56, 7.18], [6.5, 0.27, 2.4], [4.13, 8.9, 2.8], [4.64, 6.89, 9.59], [10.32, 4.3, 3.76], [6.79, 4.85, 5.51], [5.83, 1.29, 9.51], [6.27, 5.33, 2.82], [4.82, 6.66, 4.86], [2.81, 5.92, 7.21], [10.33, 1.89, 5.21], [6.78, 9.25, 6.6], [1.97, 6.55, 10.57], [9.7, 10.19, 7.01], [3.16, 2.03, 9.45], [5.3, 3.25, 7.62], [10.24, 8.14, 10.36], [9.09, 10.32, 3.41], [3.92, 4.68, 0.82], [8.51, 3.23, 0.18], [7.63, 7.45, 9.51], [6.57, 5.07, 10.6], [6.74, 5.85, 7.92], [9.12, 5.86, 1.22], [10.49, 4.54, 6.74], [0.07, 2.33, 1.77], [2.65, 7.78, 4.89], [7.95, 10.16, 9.16], [3.57, 0.4, 1.62], [1.73, 10.26, 6.07], [2.6, 9.0, 9.38], [1.35, 9.85, 3.46], [4.19, 8.25, 7.1], [8.22, 8.78, 1.15], [9.25, 5.28, 9.11], [1.56, 1.6, 7.27]], "O": [[1.76, 4.03, 8.61], [8.11, 2.51, 2.8], [7.54, 1.14, 6.62], [0.89, 0.8, 9.63], [5.67, 9.53, 0.47], [10.27, 7.81, 2.61], [10.29, 2.67, 8.71], [0.63, 8.06, 7.66], [4.38, 4.03, 4.38], [1.26, 4.77, 1.46], [8.81, 7.36, 6.96], [1.73, 9.11, 1.11], [3.03, 6.47, 2.63], [5.28, 9.41, 8.8], [8.69, 0.77, 0.94], [8.03, 3.53, 7.58], [3.48, 1.74, 5.14], [6.36, 1.99, 4.35]], "Si": [[0.77, 3.66, 2.57], [6.2, 6.4, 9.52], [10.07, 8.42, 6.68], [8.56, 8.76, 10.06], [9.42, 7.52, 1.28], [5.59, 5.13, 4.36], [1.51, 2.27, 8.83], [2.88, 0.89, 6.4], [1.47, 8.14, 10.42], [6.23, 10.35, 9.78], [9.53, 3.95, 8.0], [8.09, 10.24, 2.04], [2.65, 9.72, 2.3], [3.99, 8.21, 8.84], [3.8, 7.45, 3.66], [10.26, 9.14, 3.54], [6.47, 1.99, 2.77], [3.52, 6.99, 6.15], [7.94, 10.35, 7.27], [5.05, 10.11, 1.88], [5.22, 9.61, 7.11], [1.66, 4.71, 7.02], [0.29, 0.79, 6.35], [6.6, 4.29, 7.12], [8.32, 4.9, 0.06], [9.08, 2.32, 1.46], [4.62, 1.95, 8.54], [2.66, 5.69, 1.26], [5.54, 4.62, 1.45], [0.17, 3.64, 5.24], [3.0, 3.21, 4.49], [1.56, 9.0, 4.97], [8.32, 6.5, 8.28]]}}, "density": {"method": "The volume that VASP's r²SCAN+rVV10 gave after the learned potential's quench.", "known_error": "It was 4% from the measured density (root mean square) in 45 oxide glasses and dense films.", "g_per_cm3": 2.87}, "thermal_conductivity": {"method": "Calculated by the harmonic theory of Allen and Feldman, in r²SCAN+rVV10 without spin, by our plane-wave PAW DFT code. That relaxed the cell's atoms again at its volume, to 0.003 eV/Å, and found its force constants by perturbation theory, at 500 eV and Γ. They were interpolated to 4×4×4 wavevectors, with the long-ranged forces of the Born charges. A mode's diffusivity sums its couplings to the others by the heat flux, and we gave that sum's delta function a Gaussian's standard deviation of 1.6 meV, which is four spacings of the lower half of the modes. The modes have Bose–Einstein statistics, and the structure is frozen at every temperature. Anharmonicity, the long free paths of sound waves, any electrons' heat and a film's interfaces are left out.", "known_error": "It usually reads low, and it failed its check on films. For about 55 bulk oxide glasses at room temperature, it gave a median 0.8 of the measured value, and 0.65 to 1.1 for eight in ten. About a quarter of those were measured as diffusivities, which we multiplied by our own heat capacities. For 19 oxide and nitride films the median was 0.8 too, but that range was 0.5 to 1.6, and it predicted the changes between one laboratory's films no better than assuming none. In–Zn and In–Ga–Zn oxides read 0.45 to 0.75, and no oxide of Hf or Zr could be checked. Other temperatures are nearly unchecked, and the cold values can be much lower still, as Si₃N₄'s was at 100 K.", "cautions": ["Some of these results are doubtful; see the notes after them."], "at_300_k_w_per_m_k": 1.21, "along_x_y_and_z_at_300_k_w_per_m_k": [1.35, 1.12, 1.15], "by_temperature_w_per_m_k": {"100 K": 0.49, "150 K": 0.755, "200 K": 0.952, "250 K": 1.1, "300 K": 1.21, "400 K": 1.35, "500 K": 1.44, "600 K": 1.49}, "notes_on_the_results": {"cautions": ["In this cell, halving or doubling the Gaussian changes the value at 100 K by 11%."]}}, "dielectric_response": {"method": "Perturbation theory in r²SCAN+rVV10 by our DFT code, on a shifted 2×2×2 mesh, with the ions' part from the harmonic modes at Γ. One soft mode can dominate that part in a cell.", "known_error": "These weren't themselves checked against measurements. In 356 oxide cells both constants were a median 2% above those of a method in VASP, whose static constant erred by about 25% against measured oxides. That one was 1.6 to 1.8 times too high for five of nine films with much La or Zr, and only 0.4 to 0.6 of the four highest measured constants, those of Nb₂O₅, SrTa₂O₆, LaLuO₃ and a bismuth borate.", "electronic_dielectric_constant": 3.54, "static_dielectric_constant": 9.16, "mean_born_charges_e": {"Mg": 2.08, "N": -2.31, "O": -2.0, "Si": 3.14}}, "run_times": ["r²SCAN+rVV10 relaxation, perturbation theory with a field and Allen–Feldman sums in our DFT code (103 atoms): 433 s on 16 vCPUs (AMD EPYC)."]}